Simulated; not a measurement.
{"formula": "ZnS", "space_group": "P3m1", "property": "band gap under pressure", "method": {"name": "r²SCAN, from cells of slightly less and more volume with the shape and atoms relaxed, at 0 K", "program": "dft", "known_error": "In our tests of r²SCAN on nine mostly stiff crystals without moments, the gap's dE/d ln V was on average 1.0 eV from the measured one and its dE/dP 7 meV per GPa, though a soft crystal's error per GPa can be many times that."}, "notes": ["The remaining notes are on the crystal's structure and ground state.", "The gap in r²SCAN is typically 20 to 30% too narrow, by our tests."], "structure": {"cell": {"a": 3.81, "c": 74.733}, "sites": [["Zn", "1a", 0, 0, 0], ["Zn", "1a", 0, 0, 0.0834], ["Zn", "1a", 0, 0, 0.1668], ["Zn", "1a", 0, 0, 0.2917], ["Zn", "1a", 0, 0, 0.4584], ["Zn", "1a", 0, 0, 0.5833], ["Zn", "1a", 0, 0, 0.7084], ["Zn", "1a", 0, 0, 0.8333], ["Zn", "1b", "1/3", "2/3", 0.0417], ["Zn", "1b", "1/3", "2/3", 0.2084], ["Zn", "1b", "1/3", "2/3", 0.3333], ["Zn", "1b", "1/3", "2/3", 0.4167], ["Zn", "1b", "1/3", "2/3", 0.5416], ["Zn", "1b", "1/3", "2/3", 0.6251], ["Zn", "1b", "1/3", "2/3", 0.7917], ["Zn", "1b", "1/3", "2/3", 0.9167], ["Zn", "1c", "2/3", "1/3", 0.1251], ["Zn", "1c", "2/3", "1/3", 0.2501], ["Zn", "1c", "2/3", "1/3", 0.375], ["Zn", "1c", "2/3", "1/3", 0.5], ["Zn", "1c", "2/3", "1/3", 0.6667], ["Zn", "1c", "2/3", "1/3", 0.7501], ["Zn", "1c", "2/3", "1/3", 0.875], ["Zn", "1c", "2/3", "1/3", 0.9584], ["S", "1a", 0, 0, 0.0312], ["S", "1a", 0, 0, 0.1146], ["S", "1a", 0, 0, 0.198], ["S", "1a", 0, 0, 0.3229], ["S", "1a", 0, 0, 0.4896], ["S", "1a", 0, 0, 0.6146], ["S", "1a", 0, 0, 0.7397], ["S", "1a", 0, 0, 0.8646], ["S", "1b", "1/3", "2/3", 0.073], ["S", "1b", "1/3", "2/3", 0.2396], ["S", "1b", "1/3", "2/3", 0.3645], ["S", "1b", "1/3", "2/3", 0.448], ["S", "1b", "1/3", "2/3", 0.5729], ["S", "1b", "1/3", "2/3", 0.6563], ["S", "1b", "1/3", "2/3", 0.8229], ["S", "1b", "1/3", "2/3", 0.948], ["S", "1c", "2/3", "1/3", 0.1564], ["S", "1c", "2/3", "1/3", 0.2813], ["S", "1c", "2/3", "1/3", 0.4063], ["S", "1c", "2/3", "1/3", 0.5312], ["S", "1c", "2/3", "1/3", 0.6979], ["S", "1c", "2/3", "1/3", 0.7813], ["S", "1c", "2/3", "1/3", 0.9062], ["S", "1c", "2/3", "1/3", 0.9896]], "relaxed_in": "r²SCAN", "starting_structure": "a calculated one from the Materials Project"}, "values": {"gap_slope_with_pressure_meV_per_GPa": 58.7, "gap_slope_with_log_volume_eV": -4.61, "least_direct_gap_slope_with_log_volume_eV": -4.61, "hydrostatic_bulk_modulus_GPa": 78.5}, "measured": ["Measured on ZnS (cubic, F-43m): bulk modulus 78 GPa (293 K, polycrystal average from single-crystal data).", "Measured on ZnS (sphalerite, F-43m): bulk modulus 77.1 GPa (298 K, adiabatic, from single-crystal constants).", "Measured on ZnS (F-43m): bulk modulus 77.1 GPa.", "Measured on ZnS (phase not stated): pressure slope of the gap 57 meV/GPa (direct gap).", "Measured on ZnS (phase not stated): pressure slope of the gap 57 meV/GPa."], "ground_state": {"method": "r²SCAN", "program": "dft", "energy_above_hull_meV_per_atom": 0, "band_gap_eV": 2.72, "magnetic_order": "none"}, "notes_on_the_results": {"notes": ["With 2% less and more volume (steps of 0.02 in ln V), and the shape and atoms relaxed, the pressure changes by +1.64 and −1.50 GPa, which is a bulk modulus of 78.5 GPa. Each 1% of volume changes a by 0.34% and c by 0.32%.", "The r²SCAN gap changes by +93 meV when squeezed and by −92 meV when stretched, so dE/d ln V is −4.61 eV and dE/dP is 58.7 meV per GPa.", "The gap stays direct, so the least direct gap has nearly the same slope."]}, "run_times": {"this_property": ["r²SCAN relaxation in a fixed cell, 5 runs (48 atoms, 100 k-points): from 64 s (1 step) to 2.1 min (4 steps) on 16 vCPUs (Intel Xeon), summing to 7.8 min.", "r²SCAN single point with band energies, 3 runs (48 atoms, 36 k-points, bands at 19 k-points): 34 to 62 s each on 16 vCPUs (Intel Xeon), summing to 2.5 min.", "Together these used 2.7 vCPU-hours."]}}